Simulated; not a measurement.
{"formula": "ZnSb2F12", "space_group": "P-1", "property": "band gap under pressure", "method": {"name": "r²SCAN+rVV10, from cells of slightly less and more volume with the shape and atoms relaxed, at 0 K", "program": "dft", "known_error": "In our tests of r²SCAN on nine mostly stiff crystals without moments, the gap's dE/d ln V was on average 1.0 eV from the measured one and its dE/dP 7 meV per GPa, though a soft crystal's error per GPa can be many times that."}, "notes": ["Its molecules, chains or layers are only weakly bound to one another, so the modulus, and any slope per GPa, is rough.", "The slopes leave out spin–orbit coupling, which can change them.", "The remaining notes are on the crystal's structure and ground state.", "The gap of a halide in r²SCAN+rVV10 is typically 25 to 35% too narrow, by our tests."], "caution": "Some of these results are doubtful; see the notes after them.", "values": {"gap_slope_with_pressure_meV_per_GPa": 18.2, "gap_slope_with_log_volume_eV": -0.51, "least_direct_gap_slope_with_log_volume_eV": -0.63, "hydrostatic_bulk_modulus_GPa": 28.2}, "structure": {"cell": {"a": 4.925, "b": 5.368, "c": 8.499, "alpha": 74.48, "beta": 89.79, "gamma": 62.98}, "sites": [["Zn", "1a", 0, 0, 0], ["Sb", "2i", 0.2621, 0.5117, 0.7331], ["F", "2i", -0.0002, 0.7324, 0.8714], ["F", "2i", 0.036, 0.2588, 0.4489], ["F", "2i", 0.068, 0.2632, 0.8011], ["F", "2i", 0.4539, 0.7454, 0.7134], ["F", "2i", 0.4595, 0.7435, 0.061], ["F", "2i", 0.4606, 0.7447, 0.3698]], "relaxed_in": "r²SCAN+rVV10", "starting_structure": "a guess, made by putting other elements into another crystal's structure, and relaxing or resizing it with learned potentials"}, "ground_state": {"method": "r²SCAN+rVV10", "program": "dft", "energy_above_hull_meV_per_atom": 0, "band_gap_eV": 5.03, "band_gap_with_spin_orbit_eV": 5.03, "magnetic_order": "none"}, "notes_on_the_results": {"notes": ["With 2% less and more volume (steps of 0.02 in ln V), and the shape and atoms relaxed, the pressure changes by +0.62 and −0.51 GPa, which is a bulk modulus of 28.2 GPa. Each 1% of volume changes a by 0.39%, b by 0.20% and c by 0.44%, and the angles too.", "The r²SCAN+rVV10 gap changes by +11 meV when squeezed and by −9 meV when stretched, so dE/d ln V is −0.51 eV and dE/dP is 18.2 meV per GPa.", "The least direct gap changes by +14 meV when squeezed and by −12 meV when stretched, so its dE/d ln V is −0.63 eV and its dE/dP is 22.2 meV per GPa.", "A slope of under 1 eV in the volume is within the method's error, so even its sign is unsure."]}, "run_times": {"this_property": ["r²SCAN+rVV10 relaxation in a fixed cell, 11 runs (15 atoms, 224 k-points): from 13 s (1 step) to 33 s (5 steps) on 16 vCPUs (AMD EPYC), summing to 4.3 min.", "r²SCAN+rVV10 single point with band energies, 3 runs (15 atoms, 60 k-points, bands at 88 k-points): 9 to 13 s each on 16 vCPUs (AMD EPYC), summing to 32 s.", "Together these used 77 vCPU-minutes."]}}